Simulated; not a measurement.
{"formula": "SrGa2As2O7", "space_group": "R32", "property": "dielectric response", "method": {"name": "r²SCAN perturbation theory, at 0 K", "program": "dft", "known_error": "In our tests against measurements, in r²SCAN, electronic permittivities of main-group and closed-shell compounds were typically 4% too high (65 crystals), and static ones under 20 were 4% off (85, mostly measured at room temperature)."}, "notes": ["The indices and the reflectance, at normal incidence, hold well below the gap and above the vibrations, and the polarisability is by Clausius and Mossotti's relation. A single permittivity is a mean over directions, and the single index and the reflectance follow from the mean electronic permittivity. The principal indices are listed lowest first, and the birefringence is their spread.", "Tensors have x along a and y in the plane of a and b, and a Born tensor is that of the atom at its site's listed position, with a row for each direction of the field. An element's sites are numbered in the structure's order.", "The listed frequencies are harmonic, at Γ and transverse, with each degenerate set given once. Stability away from Γ wasn't calculated.", "The static permittivity is for a cell that keeps its shape, so it leaves out any part from a piezoelectric strain.", "The remaining notes are on the crystal's structure and ground state.", "The gap in r²SCAN is typically 20 to 30% too narrow, by our tests."], "structure": {"cell": {"a": 5.26, "c": 24.33}, "sites": [["Sr", "3a", 0, 0, 0], ["Ga", "6c", 0, 0, 0.4275], ["As", "6c", 0, 0, 0.231], ["O", "3b", 0, 0, 0.5], ["O", "18f", 0.0209, 0.4006, 0.9353]], "relaxed_in": "r²SCAN", "starting_structure": "a calculated one from the Open Quantum Materials Database"}, "values": {"static_permittivity": 9.38, "electronic_permittivity": 3.07, "ionic_permittivity": 6.31, "refractive_index": 1.75, "principal_refractive_indices": [1.682, 1.787, 1.787], "birefringence": 0.105, "reflectance_below_the_gap": 0.075, "electronic_polarisability_Å3_per_formula_unit": 19.0, "static_permittivity_tensor": [[11.3, 0, 0], [0, 11.3, 0], [0, 0, 5.47]], "electronic_permittivity_tensor": [[3.19, 0, 0], [0, 3.19, 0], [0, 0, 2.83]], "born_charges_e": [{"site": "Sr", "mean": 2.61, "tensor": [[2.46, 0, 0], [0, 2.46, 0], [0, 0, 2.91]]}, {"site": "Ga", "mean": 2.8, "tensor": [[2.93, 0.32, 0], [-0.32, 2.93, 0], [0, 0, 2.53]]}, {"site": "As", "mean": 2.38, "tensor": [[2.78, 0.25, 0], [-0.25, 2.78, 0], [0, 0, 1.57]]}, {"site": "O1", "mean": -1.86, "tensor": [[-1.43, 0, 0], [0, -1.43, 0], [0, 0, -2.7]]}, {"site": "O2", "mean": -1.85, "tensor": [[-2.19, -0.77, 0.36], [-0.76, -1.95, 0.72], [-0.11, 0.36, -1.4]]}], "infrared_active_frequencies_cm-1": [46, 74, 117, 152, 161, 190, 211, 257, 285, 293, 536, 551, 559, 627, 627, 763, 958], "permittivity_that_each_adds": [0.91, 1.32, 1.18, 0.55, 0.04, 0.17, 0.21, 0.0, 0.12, 0.56, 0.07, 0.32, 0.24, 0.17, 0.4, 0.01, 0.05], "other_optical_frequencies_cm-1": [141, 269, 312, 627, 772], "highest_polar_longitudinal_frequency_cm-1": 985}, "ground_state": {"method": "r²SCAN", "program": "dft", "energy_above_hull_meV_per_atom": 10, "magnetic_order": "none"}, "notes_on_the_results": {"notes": ["Of the 6.31 that the ions add to the mean permittivity, 1.32 comes from the vibration at 74 cm⁻¹ (kinetic energy 74% O and 23% As), 1.18 from that at 117 cm⁻¹ (78% Sr) and 0.91 from that at 46 cm⁻¹ (44% O, 30% As and 26% Ga). The polar vibrations' mean frequency, weighted by what each adds and taken over inverse squares, is 88 cm⁻¹.", "The lowest optical vibration's kinetic energy is 44% O, 30% As and 26% Ga, and the highest one's 93% O."]}, "run_times": {"this_property": ["r²SCAN DFPT Γ-point phonons, permittivity and Born charges with their ground state (12 atoms, 49 k-points, further k-points of its own for the field's response): 16 s on 16 vCPUs (AMD EPYC)."]}}